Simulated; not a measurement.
{"formula": "SrP3", "space_group": "C2/m", "property": "Bader charges", "method": {"name": "r²SCAN, with Bader's analysis of the density", "program": "our DFT code", "known_error": "In our tests on over 100 crystals, our DFT code's and VASP's mean charges of an element differed by 0.01 e in the median, and by about 0.3 e at most, in perchlorates, where our DFT code's match a calculation with all the electrons."}, "notes": ["Sites are numbered by element in the order of the structure's list, and are given only where an element's atoms differ by 0.05 e or more.", "A Bader charge is not an oxidation state: in a salt it's usually smaller, and in an alloy it also counts how the atoms share the space.", "Our own script averages the atoms' charges, and gives any maximum of the density on a bond between two like atoms of a non-metal or metalloid to those atoms.", "Electrons between the atoms, as in an electride, count as an atom's unless the density has a maximum there.", "The remaining notes are on the crystal's structure and ground state.", "The measured crystal that matches it was made under high pressure, and may be only metastable at normal pressure."], "caution": "The crystal's structure or ground state is in some doubt; see the notes after the results.", "structure": {"cell": {"a": 9.2, "b": 7.342, "c": 5.748, "beta": 113.32}, "sites": [["Sr", "4i", 0.1624, 0, 0.3545], ["P", "4i", 0.4874, 0, 0.1884], ["P", "8j", 0.1406, 0.2462, 0.8216]], "relaxed_in": "r²SCAN", "starting_structure": "a measured one from the Crystallography Open Database"}, "values": {"mean_charges_e": {"Sr": 1.46, "P": -0.49}, "charges_of_unlike_sites_e": {"P1": -0.21, "P2": -0.63}, "mean_basin_volumes_Å3": {"Sr": 19.0, "P": 23.4}}, "ground_state": {"method": "r²SCAN", "program": "our DFT code", "energy_above_hull_meV_per_atom": 0, "magnetic_order": "none"}, "notes_on_the_results": {"notes": ["The remaining notes are on the crystal's structure and ground state.", "The ground state's bands, in r²SCAN, touch or overlap only slightly, and that functional can close a real gap."]}, "run_times": {"this_property": ["Our DFT code, r²SCAN single point with Bader charges (8 atoms, 245 k-points): 9 s on 4 vCPUs (AMD EPYC)."]}}